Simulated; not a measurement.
{"formula": "Ti6SnSb", "space_group": "Pm-3", "property": "Bader charges", "method": {"name": "r²SCAN, with Bader's analysis of the density", "program": "our DFT code", "known_error": "In our tests on over 100 crystals, our DFT code's and VASP's mean charges of an element differed by 0.01 e in the median, and by about 0.3 e at most, in perchlorates, where our DFT code's match a calculation with all the electrons."}, "notes": ["A Bader charge is not an oxidation state: in a salt it's usually smaller, and in an alloy it also counts how the atoms share the space.", "Our own script averages the atoms' charges, and gives any maximum of the density on a bond between two like atoms of a non-metal or metalloid to those atoms.", "Electrons between the atoms, as in an electride, count as an atom's unless the density has a maximum there.", "The values leave out spin–orbit coupling.", "The remaining notes are on the crystal's structure and ground state.", "r²SCAN can give a metal moments that are too large, or that the real one lacks, and can choose the wrong order."], "structure": {"cell": {"a": 5.25}, "sites": [["Ti", "6f", 0.2489, 0, 0.5], ["Sn", "1a", 0, 0, 0], ["Sb", "1b", 0.5, 0.5, 0.5]], "relaxed_in": "r²SCAN", "starting_structure": "a calculated one from the Open Quantum Materials Database"}, "values": {"mean_charges_e": {"Ti": 0.6, "Sn": -1.78, "Sb": -1.8}, "mean_basin_volumes_Å3": {"Ti": 14.5, "Sn": 28.5, "Sb": 29.3}}, "ground_state": {"method": "r²SCAN", "program": "our DFT code", "energy_above_hull_meV_per_atom": 4, "magnetic_order": "ferromagnetic"}, "run_times": {"this_property": ["Our DFT code, r²SCAN single point with Bader charges (8 atoms, 864 k-points, spin-polarised): 65 s on 4 vCPUs (AMD EPYC)."]}}